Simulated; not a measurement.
{"property": "adsorption energy", "adsorbate": "CoCp2", "adsorbate_name": "bis(cyclopentadienyl)cobalt", "adsorbate_formula": "C10H10Co", "surface": "bare β-Ga₂O₃(010)", "series": ["Adsorption of the compounds MCp2 on bare β-Ga₂O₃(010), changing the central atom M", "Adsorption of CoCp2 on bare oxides, changing the oxide", "Adsorption of CoCp2 on β-Ga₂O₃(010), changing how the surface is ended"], "definition": "The energy of the slab with one adsorbate, less those of the relaxed clean slab and the free adsorbate, so that a negative one means binding. It has no zero-point, thermal or spin–orbit term.", "method": "Plane-wave PAW DFT, with a dipole correction and Gaussian smearing of 0.01 eV, extrapolated to none. r²SCAN+rVV10 relaxed the slabs at a cutoff of 570 eV with the Γ point. rev-vdW-DF2, RPBE-D3, HSE06-D3 and ωB97M-V are self-consistent single points on those structures, at 510 eV (570 for ωB97M-V). D3 is the dftd3 library's, with zero damping for RPBE and Becke–Johnson damping for HSE06. The free adsorbate is in a box, at Γ, relaxed from a conformer that the learned potential OrbMol chose. The DFT code's cutoffs are the middle of a smooth edge, and its single points have its search for lower electronic states. Its runs with the adsorbate are spin-polarised, with the total moment held.", "slab": "The slab was cut from the bulk crystal, with 6 planes, of which the lowest 2 are held. Its back is bare and relaxed. Its cell has 48 Ga and 72 O, and one adsorbate on one side, which is 0.73 per nm².", "search": "The learned potential PET-MAD with D3 and another learned potential proposed poses from 240 starts and 48 further moves. DFT took a few steps in 17 trials, and went on to relax 6. The search was for the whole molecule, and didn't look for its reactions, whose products may lie much lower. A further search with PET-MAD, from 80 more starts, let the molecule's ligands slip on its metal, and DFT's trials include its best whole poses. Starts were put in contact, so a barrier may lie between the gas and a structure here.", "known_errors": "Against 25 measured energies of small molecules on bare MgO, TiO₂ and ZnO, r²SCAN+rVV10 passed our check. It missed them by 0.12 eV on average (20% of their mean), always binding too strongly, and changes between like cases by 0.08 eV (23%). The other methods' errors in the energies were 9% in rev-vdW-DF2, 17% in RPBE-D3, 24% in HSE06-D3 and 19% in ωB97M-V. None of those adsorbates had Co, so this case counts as unchecked. In 76 adsorptions of molecules on silicon and, less often, its oxide and nitride, mostly weak ones, the mean differences from our values corrected to CCSD(T) were 8% (0.05 eV) for r²SCAN+rVV10, 10% for rev-vdW-DF2, 12% for ωB97M-V, 15% for RPBE-D3 and 17% for HSE06-D3. In 70 random cases, two searches that were at least as thorough as this one differed by over 0.05 eV in five (by up to 1.2 eV, or about 50%), and in a sixth only one of them found a minimum with the molecule whole. So a lower structure is missed in a few per cent or more. In 25 cases, 1.3 to 2 times the area moved the energy by 0.02 eV on average (1%), and 0.19 at most. In 27 cases on nine crystalline faces, a slab half as thick again moved it by 0.01 eV on average (1%) and 0.08 at most, but on rutile TiO₂(110) the thickness moved it by up to 0.3 eV (12%).", "notes": ["The energies here count from a higher, metastable form."], "adsorption_energy_eV": {"r²SCAN+rVV10": -1.56, "rev-vdW-DF2": -1.38, "RPBE-D3": -1.32, "HSE06-D3": -1.44, "ωB97M-V": -1.36}, "agreement": "The 5 functionals agree on the sign. They span 0.24 eV, or 15% of r²SCAN+rVV10's value.", "lower_product_from_another_start": {"about": "So in r²SCAN+rVV10 the whole adsorbate is at best metastable. The barrier to this wasn't calculated and may be high, and other products may lie lower.", "binding": "It is split into C5H5Co (bonded to the surface's O) and C5H5 (bonded to the surface's Ga). Within the adsorbate 5 Co–C bonds opened.", "energy_from_the_same_zero_eV": {"r²SCAN+rVV10": -2.35, "rev-vdW-DF2": -1.9, "RPBE-D3": -1.87, "HSE06-D3": -2.44, "ωB97M-V": -2.44}}, "log10_of_the_desorption_rate_per_s": {"about": "Only an estimate, which takes the binding energy for the barrier. Its prefactor of 1e16 per second is assumed, and could be off by two or three powers of ten. Each 0.1 eV of error in the energy is about another, and r²SCAN+rVV10 mostly binds too strongly, so the true rate is probably higher, and may lie outside the range. A reaction may come first.", "150 °C": {"r²SCAN+rVV10": -3, "range_over_the_functionals": [-3, 0]}, "300 °C": {"r²SCAN+rVV10": 2, "range_over_the_functionals": [2, 4]}}, "in_r²SCAN+rVV10": {"geometry": {"about": "A bond here is a distance within 0.4 Å of the sum of two covalent radii, or 0.3 Å with H.", "binding": "1 of its C is bonded to 1 Ga of the surface.", "bonds_to_the_surface": {"adsorbate C (which had bonds to 2 C, 1 H and 1 Co) to surface Ga (which had bonds to 3 O)": {"ang": [2.12], "bond_index_ICOBI": [0.43]}}, "height_of_its_lowest_C_over_the_outermost_O_ang": 1.68, "its_most_changed_bonds_free_and_adsorbed_ang": {"Co–C": [[2.091, 2.201], [2.11, 2.016], [2.123, 2.048], [2.123, 2.059]], "C–C": [[1.405, 1.472], [1.405, 1.443], [1.436, 1.407], [1.442, 1.416]], "C–H": [[1.079, 1.094], [1.078, 1.085], [1.079, 1.082], [1.08, 1.079]]}, "largest_move_in_the_slab_but_for_H_ang": {"Ga": 0.45}, "shortest_distance_to_its_periodic_images_ang": 6.83}, "parts_of_the_energy_eV": {"straining_the_slab": 0.55, "straining_the_adsorbate": 0.37, "joining_the_two_in_those_shapes": -2.48}, "rVV10's_term_within_the_whole_eV": -0.48, "bader_charges_e": {"net_on_the_adsorbate's_atoms": 0.27, "at_its_closest_bonds_before_and_after": {"adsorbate C (which had bonds to 2 C, 1 H and 1 Co)": [-0.12, -0.33], "surface Ga (which had bonds to 3 O)": [1.85, 1.81]}}, "dipole_of_the_free_adsorbate_debye": 0.04, "shift_of_the_vacuum_level_on_adsorption_eV": -1.51, "moments_muB": {"free_adsorbate": 1.0, "clean_slab": 0.0, "slab_with_the_adsorbate": 1.0, "of_which_on_the_adsorbate_by_hirshfeld": 0.86}, "other_relaxed_structures": [{"binding": "No atom of it is within bonding distance of the surface, and it has no ordinary hydrogen bond.", "energy_from_the_same_zero_eV": null, "why_null": "It probably puts electrons in the slab's conduction band, for which Γ alone is too coarse."}], "structure": {"about": "In Å, from the slab's nearest atom, with z along the outward normal.", "cell_ang": [[11.595, 0.0, 0.0], [-2.913, 11.854, 0.0], [0.0, 0.0, 29.0]], "adsorbate": ["Co -0.06 1.64 3.52", "C 0.79 3.51 3.71", "C -0.52 3.61 3.15", "C -0.55 2.83 1.97", "C 0.81 2.39 1.65", "C 1.57 2.70 2.86", "H 1.11 3.96 4.64", "H -1.36 4.15 3.57", "H -1.43 2.79 1.33", "H 1.00 1.44 1.15", "H 2.59 2.42 3.02", "C -0.43 0.74 5.39", "C -1.59 0.74 4.60", "C -1.32 0.03 3.38", "C 0.02 -0.44 3.43", "C 0.59 0.06 4.64", "H -0.30 1.21 6.35", "H -2.53 1.21 4.85", "H -2.02 -0.13 2.57", "H 0.55 -0.97 2.66", "H 1.62 -0.08 4.95"], "nearest_atoms_of_the_slab": ["O 0.00 0.00 0.00", "Ga 1.38 3.53 -0.06", "O 2.65 0.39 -0.02", "O -2.74 4.28 -0.02", "Ga -1.53 0.82 -0.45", "O -0.09 4.66 -0.16", "O -3.16 0.42 -0.01", "O 1.31 2.39 -1.56", "Ga 1.54 0.48 -1.53", "O -1.37 2.25 -1.58", "Ga -1.57 4.23 -1.48", "Ga -0.06 -1.81 -0.45", "O 2.95 4.33 -0.01", "Ga -4.38 3.86 -0.44", "Ga 4.26 0.89 -0.41", "O -0.03 -3.53 -0.03"]}}, "orbital_levels_from_the_vacuum_eV": {"about": "A thin slab's edges differ from a thick crystal's, and may be those of either face. An empty level within 1.2 eV of the vacuum is left out.", "r²SCAN+rVV10": {"clean_slab_over_the_whole_zone": {"highest_filled": -6.41, "lowest_empty": -4.49}, "free_adsorbate": {"highest_filled": -3.04, "lowest_empty": -2.17}, "with_the_adsorbate_on_the_mesh": {"highest_filled": -4.07, "lowest_empty": -2.98, "shares_of_those_on_the_adsorbate": [0.86, 0.04]}}, "HSE06": {"clean_slab_over_the_whole_zone": {"highest_filled": -7.19, "lowest_empty": -4.08}, "free_adsorbate": {"highest_filled": -3.93, "lowest_empty": -1.5}, "with_the_adsorbate_on_the_mesh": {"highest_filled": -4.81, "lowest_empty": -2.65, "shares_of_those_on_the_adsorbate": [0.88, 0.03]}}}, "runs_below": "They are those on the slab with its adsorbate, and any that ran out of memory. The references' had like inputs, and are left out with their warnings. The first steps were stopped after six on purpose, which the DFT code can call a failure.", "run_times": ["relaxations with a learned potential, and not DFT (141 atoms): 39 s on one shared H100.", "search for poses with the learned potential PET-MAD-S 1.6.0 and D3, 2 runs (141 atoms): 1,529 to 1,671 s each on 16 vCPUs (AMD EPYC).", "r²SCAN+rVV10 first steps from several poses in the DFT code, 5 runs (141 atoms): 476 to 2,822 s each on 8 vCPUs (AMD EPYC, Intel Xeon).", "r²SCAN+rVV10 relaxation, 6 runs (141 atoms): 493 to 1,532 s each on 8 vCPUs (AMD EPYC, Intel Xeon).", "r²SCAN+rVV10 single point, 3 runs (141 atoms): 967 to 1,450 s each on 8 vCPUs (Intel Xeon).", "rev-vdW-DF2 and RPBE single points, 2 runs (141 atoms): 282 to 424 s each on 8 vCPUs (Intel Xeon).", "HSE06 single point, 2 runs (141 atoms): 1,310 to 4,941 s each on 16 vCPUs (Intel Xeon).", "ωB97M-V single point, 2 runs (141 atoms): 3,001 to 4,733 s each on 16 vCPUs (AMD EPYC)."]}